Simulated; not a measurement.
{"material": "amorphous SiO₂/largely crystalline HfO₂ with an oxide layer of 50% Dy and 50% Gd", "family": "dipole layers between amorphous silica and largely crystalline hafnia", "design": {"dopant": "Dy", "codopant": "Gd", "share": 50}, "added_cations_1e14_per_cm2": {"Dy": 3.63, "Gd": 3.63}, "method": "Learned potentials made this structure. NEP89 quenched the two films, and PET-MAD relaxed them, and then, with every mass set to 25 u, melted the middle of the stack at 5000 K, held it at 3200 K for 4.5 ps, cooled it to 1400 K in 9 ps and then to 100 K, and relaxed it. r²SCAN in VASP at 420 eV (PAW, Γ point, dipole correction) then relaxed it for up to 12 steps, towards 0.12 eV/Å. Atoms tagged 0 stayed where the potentials put them, and those tagged 2 moved as one body. A threshold shift is the vacuum step of a blank, which is the same stack with a layer of HfO₂, less this stack's. The learned potential is poor for open 4f shells, so it melted Y in place of Dy, and only the DFT relaxation tells the two apart. There Dy is trivalent, with its 4f electrons held in the core, so their levels are left out of the gap. The learned potential is poor for open 4f shells, so it melted Y in place of Gd, and only the DFT relaxation tells the two apart. There Gd is trivalent, with its 4f electrons held in the core, so their levels are left out of the gap. Our DFT code has no PAW file of Eu, Gd or Yb with 4f in the core, so VASP calculated these cells. The undoped ones are our DFT code's.", "check_against_measurements": "This method missed its check: for six elements, differences between mean shifts were 0.32 V off, where 0.25 was allowed and predicting no change gives 0.44. That supports a large change's direction, and not its size. The other quantities are unchecked. Measured with Dy alone, in other stacks: about −0.25 V from a 1 nm cap, of which an unknown share reached the interface (Van Elshocht et al., Journal of Vacuum Science and Technology B 27, 209, 2009). Measured with Gd alone, in other stacks: about −0.35 V from a cap of unknown dose, though +0.11 V without the gate's silicon overlayer (Caraveo-Frescas et al., Applied Physics Letters, 2012).", "limits": "There is no silicon channel, gate metal or fixed charge, and the layer was put at the interface by hand. The potentials have no explicit long-range electrostatics. PET-MAD's energies favour large dipoles more than r²SCAN's do, so it probably exaggerates differences between layers. The slab's free faces can set its gap. The melt's height is fixed by an assumed volume for each oxide, which the added thickness mostly repeats.", "note": "This is one small glass. Its step scatters from glass to glass by 0.6 to 1.2 V, depending on the layer, so only the mean of many is a prediction. A state's shares are of its weight inside VASP's PAW spheres, and another division would give other shares.", "caution": "Some of these results are doubtful; see the notes after them.", "zero_of_the_shifts": "The blank only adds HfO₂ to HfO₂, which should shift nothing, yet its vacuum step lies 0.26 ± 0.05 V from that of the stack with no layer, for an unknown cause. So the zero of these shifts is unsure by about that much, and those from the blank were mostly more negative than the measured ones.", "threshold_shift_of_all_cells_V": {"mean": -0.397, "standard_error": 0.07, "cells": 128, "mean_from_the_stack_with_no_layer": -0.133}, "r2SCAN": {"vacuum_step_hafnia_less_silica_eV": -0.553, "slab_gap_eV": 3.587, "highest_filled_state_shares": {"O": 0.98, "Si": 0.02, "Hf": 0.0, "Dy": 0.0, "Gd": 0.0}, "lowest_empty_state_shares": {"O": 0.41, "Si": 0.16, "Hf": 0.01, "Dy": 0.21, "Gd": 0.19}, "threshold_shift_V": -1.07, "largest_force_left_eV_per_angstrom": 0.315, "dopants": {"Dy": {"effective_coordination_number": 4.69, "oxygen_bond_angstrom": 2.241, "share_of_its_oxygens_on_Si": 0.71, "share_of_its_oxygens_on_Hf": 0.24}, "Gd": {"effective_coordination_number": 4.55, "oxygen_bond_angstrom": 2.223, "share_of_its_oxygens_on_Si": 0.42, "share_of_its_oxygens_on_Hf": 0.53}}, "Si_O_Si_bridges": 41, "oxygens_on_one_Si": 14, "O_O_bonds": 0}, "structure_from_the_learned_potentials": {"cell_angstrom": [10.5, 10.5, 29.0], "elements": "O Si O Si O O O Si Si Si Si O O O O O O O Si O O O O O O O O Si Si O O O Si Si Si Si O O O O O Si O Si Si O O Si O O O Si Si Si O O Si O O O O O O O O O O Si Si O O Si O O O O Hf O Hf O Hf O O O O O O O Hf O O O O Hf O Hf Hf Hf Hf Hf O O O O O O O O Hf Hf O O O O O O O O Hf Hf O O Hf O Hf O O Hf O Hf O Hf O O Hf O Hf O Hf Hf O Hf O O O Dy O O O Gd O Gd O Dy O Dy O Gd Gd O Dy O O O", "tags": "11100011011101111000110011011101001011001111000111100000000100000100000112211211111112122112122122112222121111211122211212222222211211212212112211111111111111111111", "positions_angstrom": [[0.183, 8.116, 13.257], [5.039, 5.01, 12.72], [6.778, 2.305, 10.149], [8.991, 2.382, 6.368], [5.299, 9.043, 7.267], [9.316, 6.219, 5.282], [1.324, 2.345, 12.673], [0.171, 9.752, 13.313], [4.609, 7.704, 7.85], [0.953, 5.666, 10.314], [7.088, 2.776, 11.712], [1.475, 9.462, 8.929], [9.418, 9.768, 7.629], [6.138, 5.719, 13.669], [7.317, 5.624, 10.059], [2.212, 6.754, 10.24], [4.226, 5.18, 9.624], [3.86, 3.095, 8.155], [1.38, 1.75, 6.727], [6.755, 5.609, 5.274], [3.856, 4.26, 13.483], [4.598, 7.724, 9.504], [10.026, 8.776, 5.281], [5.055, 3.831, 6.015], [8.694, 3.073, 11.693], [8.863, 0.81, 9.868], [8.08, 2.36, 7.722], [3.823, 6.568, 10.344], [10.256, 6.493, 13.05], [7.701, 9.416, 11.591], [10.437, 7.407, 7.479], [6.722, 1.725, 12.916], [5.292, 5.45, 5.948], [2.692, 6.386, 6.299], [2.305, 0.238, 9.142], [8.342, 5.941, 8.908], [6.822, 8.109, 13.863], [10.007, 5.726, 9.562], [0.071, 2.704, 6.64], [8.96, 0.892, 5.663], [1.752, 4.284, 9.743], [2.3, 1.063, 12.356], [8.799, 6.493, 12.469], [9.01, 9.937, 10.83], [9.948, 10.167, 6.131], [8.339, 5.241, 7.467], [8.464, 3.611, 5.449], [7.566, 1.486, 9.019], [1.749, 10.191, 13.174], [0.73, 5.647, 11.95], [2.115, 0.919, 10.72], [4.161, 2.634, 6.633], [5.199, 0.071, 7.782], [8.218, 5.172, 5.848], [0.951, 0.298, 6.128], [2.693, 2.35, 5.961], [10.4, 7.28, 5.849], [2.547, 5.174, 7.392], [3.906, 0.121, 8.76], [9.802, 8.781, 10.057], [8.208, 7.57, 8.748], [5.4, 6.366, 7.315], [3.919, 6.022, 5.264], [6.625, 0.3, 8.489], [1.715, 1.569, 8.29], [10.488, 4.445, 17.937], [4.995, 1.237, 6.656], [9.597, 8.398, 8.479], [3.162, 4.442, 8.72], [3.12, 7.67, 7.193], [1.366, 6.71, 5.447], [6.136, 6.946, 14.815], [2.954, 2.63, 15.723], [1.918, 9.743, 23.731], [1.919, 6.245, 23.736], [0.309, 6.099, 20.045], [4.226, 4.674, 19.562], [1.916, 2.743, 23.732], [7.098, 9.766, 17.971], [8.034, 2.818, 19.968], [4.287, 0.835, 19.536], [3.197, 6.529, 19.083], [0.253, 9.833, 20.01], [5.51, 4.504, 18.068], [4.642, 7.427, 15.114], [4.323, 4.496, 21.722], [7.984, 2.703, 15.714], [9.572, 4.501, 21.721], [3.068, 7.994, 23.307], [7.03, 6.296, 16.033], [7.982, 4.476, 17.936], [9.576, 7.993, 21.722], [0.21, 1.14, 17.708], [3.065, 0.994, 23.304], [6.844, 0.996, 21.918], [1.455, 5.931, 18.192], [0.482, 9.743, 22.202], [5.733, 6.245, 22.206], [4.46, 8.064, 19.612], [9.523, 7.978, 19.495], [9.569, 1.0, 21.719], [1.598, 4.496, 21.917], [9.609, 9.747, 23.67], [9.607, 2.748, 23.672], [8.24, 1.339, 17.989], [9.611, 6.245, 23.678], [2.779, 1.42, 18.374], [9.79, 10.467, 14.463], [9.27, 1.27, 16.155], [9.352, 4.457, 19.635], [6.848, 4.496, 21.916], [2.499, 4.07, 18.83], [0.138, 2.743, 20.089], [5.61, 9.765, 20.106], [4.319, 0.995, 21.722], [7.17, 6.245, 23.735], [4.36, 9.746, 23.68], [3.18, 9.559, 19.426], [6.759, 2.799, 18.452], [8.314, 0.996, 23.304], [5.583, 6.272, 20.037], [4.36, 6.243, 23.675], [8.319, 7.994, 23.306], [1.603, 7.994, 21.916], [3.065, 4.493, 23.306], [7.166, 2.747, 23.733], [6.85, 7.994, 21.918], [5.729, 2.746, 22.206], [7.169, 9.744, 23.732], [9.536, 1.072, 19.606], [7.864, 10.187, 16.15], [5.731, 9.744, 22.207], [8.28, 6.261, 19.721], [0.535, 7.773, 18.091], [0.48, 2.746, 22.203], [8.327, 9.798, 19.546], [8.317, 4.496, 23.305], [1.594, 0.994, 21.915], [1.723, 2.848, 17.332], [0.482, 6.246, 22.206], [5.224, 2.761, 19.986], [6.907, 6.346, 18.164], [4.325, 8.001, 21.725], [4.356, 2.745, 23.674], [2.368, 9.521, 16.135], [10.496, 2.332, 10.935], [10.065, 0.035, 11.939], [5.952, 3.962, 11.908], [5.713, 0.978, 18.098], [1.584, 9.855, 18.015], [10.441, 5.593, 14.386], [3.675, 9.32, 14.649], [5.354, 0.167, 14.906], [7.266, 10.226, 13.976], [5.696, 8.124, 18.024], [1.785, 4.087, 14.464], [1.9, 5.041, 16.438], [9.128, 4.54, 15.998], [7.096, 7.19, 11.651], [8.217, 7.935, 17.899], [4.841, 2.176, 14.419], [4.564, 6.371, 11.802], [3.766, 1.135, 12.928], [0.177, 2.882, 15.725]]}, "structure_after_r2SCAN": {"cell_angstrom": [10.5, 10.5, 29.0], "elements": "O Si O Si O O O Si Si Si Si O O O O O O O Si O O O O O O O O Si Si O O O Si Si Si Si O O O O O Si O Si Si O O Si O O O Si Si Si O O Si O O O O O O O O O O Si Si O O Si O O O O Hf O Hf O Hf O O O O O O O Hf O O O O Hf O Hf Hf Hf Hf Hf O O O O O O O O Hf Hf O O O O O O O O Hf Hf O O Hf O Hf O O Hf O Hf O Hf O O Hf O Hf O Hf Hf O Hf O O O Dy O O O Gd O Gd O Dy O Dy O Gd Gd O Dy O O O", "tags": "11100011011101111000110011011101001011001111000111100000000100000100000112211211111112122112122122112222121111211122211212222222211211212212112211111111111111111111", "positions_angstrom": [[0.479, 8.379, 13.05], [5.193, 5.083, 12.61], [6.836, 2.282, 10.146], [8.991, 2.382, 6.368], [5.299, 9.043, 7.267], [9.316, 6.219, 5.282], [1.443, 2.562, 12.456], [0.459, 10.009, 13.17], [4.609, 7.704, 7.85], [0.973, 5.739, 10.224], [7.222, 2.894, 11.634], [1.476, 9.483, 8.967], [9.418, 9.768, 7.629], [6.377, 5.818, 13.444], [7.335, 5.635, 10.066], [2.253, 6.787, 10.082], [4.237, 5.179, 9.613], [3.86, 3.095, 8.155], [1.38, 1.75, 6.727], [6.755, 5.609, 5.274], [4.04, 4.378, 13.431], [4.65, 7.739, 9.489], [10.026, 8.776, 5.281], [5.055, 3.831, 6.015], [8.827, 3.212, 11.51], [8.972, 0.868, 9.754], [8.08, 2.36, 7.722], [3.852, 6.586, 10.307], [10.451, 6.805, 12.932], [7.816, 9.629, 11.522], [10.437, 7.407, 7.479], [6.952, 1.936, 12.92], [5.292, 5.45, 5.948], [2.692, 6.386, 6.299], [2.323, 0.256, 9.141], [8.342, 5.941, 8.908], [6.624, 8.293, 13.594], [10.014, 5.751, 9.507], [0.071, 2.704, 6.64], [8.96, 0.892, 5.663], [1.738, 4.304, 9.716], [2.509, 1.338, 12.196], [8.944, 6.823, 12.468], [9.156, 10.057, 10.768], [9.948, 10.167, 6.131], [8.339, 5.241, 7.467], [8.464, 3.611, 5.449], [7.597, 1.472, 9.005], [2.027, 10.449, 12.994], [0.804, 5.826, 11.849], [2.223, 1.054, 10.61], [4.161, 2.634, 6.633], [5.199, 0.071, 7.782], [8.218, 5.172, 5.848], [0.951, 0.298, 6.128], [2.693, 2.35, 5.961], [10.4, 7.28, 5.849], [2.547, 5.174, 7.392], [3.906, 0.121, 8.76], [9.813, 8.779, 10.049], [8.208, 7.57, 8.748], [5.4, 6.366, 7.315], [3.919, 6.022, 5.264], [6.625, 0.3, 8.489], [1.715, 1.569, 8.29], [10.793, 4.809, 17.48], [4.995, 1.237, 6.656], [9.597, 8.398, 8.479], [3.162, 4.442, 8.72], [3.12, 7.67, 7.193], [1.366, 6.71, 5.447], [6.247, 7.034, 14.595], [2.928, 2.72, 15.433], [2.364, 10.099, 23.208], [2.365, 6.601, 23.212], [0.738, 6.443, 19.556], [4.623, 5.002, 19.044], [2.362, 3.098, 23.209], [7.408, 10.098, 17.688], [8.479, 3.143, 19.389], [4.665, 1.236, 19.03], [3.596, 6.883, 18.547], [0.677, 10.176, 19.525], [5.821, 4.798, 17.52], [4.726, 7.247, 15.016], [4.769, 4.851, 21.199], [7.964, 3.04, 15.786], [10.019, 4.857, 21.198], [3.515, 8.35, 22.784], [7.359, 6.583, 15.689], [8.29, 4.937, 17.622], [10.022, 8.349, 21.199], [0.467, 1.476, 17.243], [3.512, 1.349, 22.781], [7.29, 1.352, 21.395], [1.831, 6.286, 17.731], [0.929, 10.099, 21.679], [6.18, 6.601, 21.683], [4.786, 8.415, 19.11], [9.924, 8.334, 19.04], [10.016, 1.356, 21.196], [2.044, 4.851, 21.394], [10.055, 10.103, 23.147], [10.053, 3.103, 23.149], [8.52, 1.477, 17.657], [10.057, 6.601, 23.154], [3.067, 1.818, 18.029], [10.117, 10.733, 14.318], [9.446, 1.59, 15.814], [9.707, 4.814, 19.18], [7.294, 4.852, 21.393], [2.83, 4.452, 18.469], [0.576, 3.078, 19.536], [6.038, 10.14, 19.546], [4.765, 1.35, 21.199], [7.616, 6.6, 23.212], [4.806, 10.102, 23.156], [3.591, 9.943, 18.904], [7.155, 3.14, 17.832], [8.761, 1.351, 22.78], [5.973, 6.618, 19.527], [4.806, 6.598, 23.152], [8.765, 8.35, 22.783], [2.049, 8.35, 21.393], [3.512, 4.848, 22.783], [7.613, 3.103, 23.21], [7.296, 8.349, 21.395], [6.176, 3.102, 21.682], [7.615, 10.099, 23.209], [9.902, 1.401, 19.155], [8.006, 10.524, 15.775], [6.177, 10.1, 21.684], [8.694, 6.66, 19.332], [0.882, 8.101, 17.624], [0.926, 3.101, 21.68], [8.739, 10.086, 19.204], [8.763, 4.851, 22.782], [2.04, 1.35, 21.392], [1.894, 3.218, 17.102], [0.928, 6.602, 21.683], [5.634, 3.116, 19.476], [7.28, 6.745, 17.819], [4.771, 8.356, 21.202], [4.803, 3.1, 23.151], [2.583, 9.465, 15.684], [10.63, 2.443, 10.745], [10.262, 0.198, 11.786], [6.058, 4.05, 11.747], [5.977, 1.376, 17.52], [1.938, 10.208, 17.518], [10.742, 5.982, 14.278], [3.91, 9.144, 14.243], [5.351, 0.215, 14.602], [7.284, 10.383, 13.761], [6.033, 8.458, 17.556], [1.886, 4.272, 14.16], [2.24, 5.197, 16.084], [9.23, 4.919, 15.625], [7.216, 7.379, 11.508], [8.549, 8.318, 17.492], [4.847, 2.277, 14.431], [4.573, 6.442, 11.765], [3.996, 1.576, 12.618], [0.156, 3.199, 15.266]]}, "notes_on_the_results": {"known_limit": "Where our DFT code holds a lanthanide's 4f shell in the core, it uses pslibrary's PAW files with an added f projector. That projector was set by agreement with VASP, so a repeat in VASP isn't wholly independent. "}, "run_times": ["melt and quench of 2 cells with the learned potential PET-MAD, 64 runs (164 atoms): 2,118 to 5,476 s each on 4 vCPUs (AMD EPYC, Intel Xeon).", "r²SCAN relaxation in VASP, 128 runs (164 atoms): 1,031 to 5,583 s each on 16 vCPUs (AMD EPYC, Intel Xeon).", "HSE06 single point in VASP, 4 runs (164 atoms): 1,487 to 2,239 s each on 16 vCPUs (AMD EPYC)."]}